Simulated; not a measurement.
{"formula": "VRu3Si", "space_group": "Cmcm", "property": "optical response and colour of a metal", "method": {"name": "r²SCAN", "program": "dft", "known_error": "In our tests on 21 metals, its reflectance near 633 nm missed the measured one by 4 percentage points in the median, but by 19 to 28 in copper, TiN and AuAl₂, and in an earlier test by 38 in VN."}, "notes": ["The spectrum is that of independent particles, without local fields or spin–orbit coupling. The free electrons' damping isn't calculated, but taken as 0.1 eV. The transitions between bands are smeared by 0.1 eV, and their lifetimes, which would smooth peaks and dips, are left out.", "A reflectance is a flat surface's at normal incidence, and the colour is that of its mirror reflection in daylight. They and ε are means over polarisations. The film is free-standing and has that mean ε, and the sunlight is AM1.5G. The sphere is far smaller than the wavelength, and a value for a range is a mean over photon energy.", "The lowest plasmon is taken as the first energy at which ε₁ rises through zero with an ε₂ under 2, or under 5 if that zero is sharp. The strongest peak of energy loss can lie far higher. Over 8 eV ε₁ often grazes zero, so the plasmon can be many eV wide, and another zero could have counted. Its energy hasn't been tested against measurement."], "values": {"unscreened_plasma_energy_of_free_electrons_eV": 2.94, "least_unscreened_plasma_energy_over_polarisations_eV": 1.54, "polarisation_of_plasmon_and_onset": "along a", "lowest_plasmon_eV": 22.13, "interband_onset_eV": null, "reflectance_percent": {"450 nm": 61, "550 nm": 60, "633 nm": 60, "650 nm": 60}, "permittivity_at_633_nm": {"ε1": 13, "ε2": 38}, "interband_ε2": {"0.5 eV": 34, "0.75 eV": 43, "1 eV": 38, "1.25 eV": 35, "1.5 eV": 40, "2 eV": 37, "3 eV": 28, "5 eV": 11}, "colour_CIELAB": {"L*": 82, "a*": -1, "b*": -1, "C*": 1}, "sunlight_absorbed_by_an_opaque_piece_percent": 40, "daylight_through_a_10_nm_film_percent": 10, "width_of_hyperbolic_range_eV": 0.0, "absorption_of_a_small_sphere_in_water_um2_per_um3": {"400 to 700 nm": 7.1, "700 to 1350 nm": 2.5}, "mean_interband_ε2_from_800_to_2500_nm": 38}, "structure": {"cell": {"a": 4.131, "b": 15.341, "c": 4.126}, "sites": [["V", "4c", 0, 0.1482, 0.25], ["Ru", "4c", 0, 0.5616, 0.25], ["Ru", "4c", 0, 0.7497, 0.25], ["Ru", "4c", 0, 0.9375, 0.25], ["Si", "4c", 0, 0.3463, 0.25]], "relaxed_in": "r²SCAN", "starting_structure": "a calculated one from the Alexandria database"}, "ground_state": {"method": "r²SCAN", "program": "dft", "energy_above_hull_meV_per_atom": 62, "magnetic_order": "none"}, "notes_on_the_results": {"notes": ["The free electrons' plasma energy is 2.94 eV (3.7 along a, 1.5 along b and 3.1 along c). The plasmon is given for light polarised along a, where the crystal conducts best. That polarisation's ε₁ first rises through zero at 0.50 eV, but with an ε₂ of 43 that is too damped to count as a plasmon. The lowest zero that is sharp, or has little loss, is the plasmon at 22.13 eV.", "Up to 8 eV, the mean ε₂ of the transitions between bands has local peaks of 44 at 0.8 eV and 42 at 1.6 eV. For light polarised along a, the ε₂ of the transitions between bands is already over 1 at 0.3 eV, the lowest energy that is looked at, so no onset is given. A clear window, in which it stays under 1 just above the plasmon, is looked for only where the plasmon lies under 5 eV.", "At 633 nm, depending on the polarisation, it reflects 61% along a, 57% along b and 61% along c, a contrast of 4 points.", "The absorption of a small sphere of it in water has no strong, clear peak between 0.5 and 5 eV, but rises to 47 μm² per μm³ by 5 eV. The sphere's plasmon needs ε₁ near −3.5 and a small ε₂.", "From 2.47 eV to 3.44 eV, ε₁ is negative for one polarisation and positive for another, and that is the widest of several such stretches. But to count as hyperbolic it has to be larger in size than ε₂ in both, and no such range is 0.05 eV wide. Within that stretch it comes nearest at 3.17 eV, where ε is −3.5 + 28i along a, 4.8 + 30i along b and −4.1 + 26i along c."]}, "run_times": {"this_property": ["r²SCAN single point with independent-particle optics (10 atoms, 448 k-points, 224-point k-mesh for the optics, 148 bands, k·p interpolation between the k-points): 4.2 min on 4 vCPUs (Intel Xeon)."]}}